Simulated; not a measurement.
{"reaction": "Pd(Me-amd)2 → Pd(Me-amd) + Me-amd", "what": "Loss of Me-amd from bis(N,N'-dimethylacetamidinato)palladium as a radical, in the gas", "ligands": {"Me-amd": "N,N'-dimethylacetamidinato"}, "about": "Each species is calculated as one uncharged molecule in vacuum, in its lowest form found, whatever its form in a real solid, liquid or vapour. Molecules are chosen to fill series, and some have never been made.", "series": ["Loss of Me-amd from M(Me-amd)2 as a radical, in the gas", "Loss of X from PdX2 as a radical, in the gas"], "method": {"program": "The DFT code, in Gaussian basis sets, with all electrons and scalar relativity (X2C).", "structures": "Shapes, conformers and spins were searched with the learned potential OrbMol-v2. The lowest few of each spin were then relaxed in PBE0-D3(BJ), which also gave the harmonic vibrations. That used x2c-TZVPPall on C and H, and the energies' basis on other atoms.", "energies": "Single points on those structures, each with a search for lower electronic states, in x2c-TZVPPall (quadruple zeta from K on) with added diffuse functions, and with no counterpoise correction. Open shells are unrestricted, and so is a singlet where that lowers it. Each species has the spin that is lowest in ωB97M-V, which is the main method. ωB97M(2) is a double hybrid. Its second-order term can fail badly for a partly filled d shell, above all in the first row.", "CCSD(T)": "On restricted Hartree–Fock orbitals, in x2c-TZVPPall, plus MP2's change on going to x2c-QZVPPall with added diffuse functions. Hf to Hg instead have cc-pwCVTZ-PP and cc-pwCVQZ-PP, with core potentials. The valence is correlated, with any shells just under it, and the rest is frozen. It isn't extrapolated to a complete basis. Where CCSD(T)'s reference wasn't Hartree–Fock's lowest determinant, both runs of MP2 kept that reference, by maximum overlap. ", "thermal_terms": "An ideal gas at 1 bar, of rigid rotors with PBE0-D3(BJ)'s unscaled harmonic vibrations. The entropy of modes under about 100 cm⁻¹ is damped by Grimme's formula. Only one conformer counts, so entropies and free energies of floppy molecules are rough. All the methods share these terms, and the spin–orbit shift.", "charges_and_bond_orders": "Intrinsic charges and spin populations come from the DFT code's own form of intrinsic atomic orbitals, and bond orders are Wiberg–Mayer indices in similar orbitals.", "spin_orbit_coupling": "Its shift is that of self-consistent two-component PBE0, in a triple-zeta basis with spin–orbit core potentials on heavy atoms. A light degenerate radical has its first-order lowering instead, and a free F, Cl or Br atom has its hydride's shift plus that lowering (an atom's from the DFT code's built-in PBE atom)."}, "check_against_measurements": "This reaction counts as unchecked, as the check had too few cases like it. On 30 measured transition metals' bond enthalpies (nearly all to F, Cl or methyl, and none of them to Zr or Hf), ωB97M-V is off by a mean of 18 kJ/mol (4.8%), and passes the marks that were set beforehand.", "check_of_the_search": "Of 139 random reactions that were searched again, with 2.5 times the effort and other random starts, 0 of 263 species and 2 of 32 saddles came out over 4 kJ/mol lower. The largest fall in a barrier was 41 kJ/mol (13%). The reaction enthalpies moved by a mean of 0.1 kJ/mol (0.04%). That leaves out 1 whose repeat hadn't ended.", "doubts": ["Some of these results are doubtful; see the notes after them."], "products_less_reactants": {"enthalpy_at_298_K_kJ_per_mol": {"ωB97M-V": 317.4, "PBE0-D3(BJ)": 325.6, "r²SCAN-D4": 337.1, "ωB97M(2)": 356.3, "CCSD(T)": 355.7}, "agreement": "The 5 values agree on its sign. They span 39 kJ/mol, or 12% of ωB97M-V's.", "its_parts_kJ_per_mol": {"ωB97M-V electronic energy": 331.1, "spin–orbit shift": -0.2, "PBE0-D3(BJ) zero-point energy": -14.0, "heating to 298 K": 0.6}, "PBE0-D3(BJ)_entropy_at_298_K_J_per_mol_K": 222, "ωB97M-V_Gibbs_energy_at_1_bar_kJ_per_mol": {"298 K": 251, "500 K": 204, "700 K": 156}, "D3(BJ)_dispersion's_part_of_PBE0's_value_kJ_per_mol": 17.2}, "the_broken_bond_in_PBE0-D3(BJ)": {"ligand": "Me-amd", "binds": "by 2 of its 2 possible donor atoms", "distances_Å": {"Pd–N": [2.036, 2.037]}, "sum_of_those_bonds'_orders": 0.86, "ligand's_intrinsic_charge_e": -0.33, "ligand's_Bader_charge_e": -0.37, "electronic_energy_to_part_the_unrelaxed_fragments_kJ_per_mol": 388, "their_relaxation_afterwards_kJ_per_mol": {"the rest": -11, "the ligand": -37}}, "ceilings_on_the_rate": {"method": "A rough ceiling, as no path was searched: the equilibrium constant, times the rate at which the two products would rejoin if every collision of hard spheres 5 Å across did so, and at most kT/h. A barrier to rejoining, a change of spin or the need to line up makes the real rate lower, perhaps by powers of ten. It's the forward rate alone, in the high-pressure limit, so a small molecule at a reactor's pressure can be far slower, and a surface far faster. The rates aren't checked against measurements, and an error of 10 kJ/mol changes one 8-fold at 300 °C. The methods share their entropies, whose error can be tenfold too, and isn't in the spread.", "200 °C": {"log10_of_the_rate_per_s": {"ωB97M-V": -13.5, "PBE0-D3(BJ)": -14.4, "r²SCAN-D4": -15.7, "ωB97M(2)": -17.8, "CCSD(T)": -17.7}, "spread_across_methods_in_powers_of_ten": 4.3, "in_ωB97M-V": {"set_by": "the products' parting", "ΔH_kJ_per_mol": 316, "log10_of_the_prefactor_of_exp(−ΔH/RT)_per_s": 21.4}}, "300 °C": {"log10_of_the_rate_per_s": {"ωB97M-V": -7.3, "PBE0-D3(BJ)": -8.1, "r²SCAN-D4": -9.1, "ωB97M(2)": -10.9, "CCSD(T)": -10.8}, "spread_across_methods_in_powers_of_ten": 3.5, "in_ωB97M-V": {"set_by": "the products' parting", "ΔH_kJ_per_mol": 315, "log10_of_the_prefactor_of_exp(−ΔH/RT)_per_s": 21.4}}, "400 °C": {"log10_of_the_rate_per_s": {"ωB97M-V": -3.0, "PBE0-D3(BJ)": -3.6, "r²SCAN-D4": -4.5, "ωB97M(2)": -6.0, "CCSD(T)": -6.0}, "spread_across_methods_in_powers_of_ten": 3.0, "in_ωB97M-V": {"set_by": "the products' parting", "ΔH_kJ_per_mol": 314, "log10_of_the_prefactor_of_exp(−ΔH/RT)_per_s": 21.4}}}, "species": [{"species": "Pd(Me-amd)2", "name": "bis(N,N'-dimethylacetamidinato)palladium", "formula": "C8H18N4Pd", "spin": "singlet", "spins_tried": ["singlet", "triplet"], "starts_relaxed": {"by the learned potential": 38, "by DFT, until clearly higher": 3}, "in_PBE0-D3(BJ)": {"bonds_to_the_centre": [{"ligand": "Me-amd", "count": 2, "binds": "by 2 of its 2 possible donor atoms", "distances_Å": {"Pd–N": [2.036, 2.037]}, "sum_of_those_bonds'_orders": 0.86, "ligand's_intrinsic_charge_e": -0.33}], "angles_degrees": {"N–Pd–N": [64, 116, 180]}, "centre's_charge_e": {"intrinsic": 0.66, "Bader": 0.73}, "dipole_moment_D": 0.01, "highest_filled_level_eV": -5.18, "orbital_gap_eV": 4.91, "zero_point_energy_kJ_per_mol": 689.2, "entropy_at_298_K_J_per_mol_K": 562, "strongest_harmonic_infrared_bands_[cm⁻¹,km/mol]": [[1255, 178], [1434, 185], [1608, 619], [2989, 418], [3053, 148]], "atoms_Å": "Pd 0.000 0.000 0.000; C -1.067 0.800 2.921; N -0.586 -0.130 1.946; C -1.093 -1.336 1.753; C -2.068 -2.013 2.657; N -0.638 -1.834 0.615; C -1.181 -2.985 -0.036; H -1.249 0.322 3.890; H -0.320 1.578 3.078; H -1.998 1.294 2.612; H -1.924 -1.702 3.691; H -3.091 -1.756 2.370; H -1.968 -3.096 2.600; H -1.374 -3.803 0.667; H -0.467 -3.355 -0.773; H -2.120 -2.771 -0.565; C 1.068 -0.798 -2.922; N 0.587 0.131 -1.946; C 1.091 1.338 -1.753; C 2.063 2.019 -2.659; N 0.636 1.834 -0.615; C 1.179 2.987 0.036; H 1.999 -1.292 -2.614; H 1.248 -0.320 -3.891; H 0.320 -1.576 -3.079; H 1.923 1.702 -3.692; H 1.954 3.101 -2.607; H 3.087 1.770 -2.368; H 0.467 3.353 0.776; H 1.367 3.805 -0.667; H 2.120 2.774 0.561"}}, {"species": "Pd(Me-amd)", "name": "(N,N'-dimethylacetamidinato)palladium", "formula": "C4H9N2Pd", "spin": "doublet", "⟨S²⟩_in_ωB97M-V": 0.754, "spins_tried": ["doublet", "quartet"], "starts_relaxed": {"by the learned potential": 30, "by DFT, until clearly higher": 2}, "in_PBE0-D3(BJ)": {"bonds_to_the_centre": [{"ligand": "Me-amd", "count": 1, "binds": "by 2 of its 2 possible donor atoms", "distances_Å": {"Pd–N": [2.12, 2.123]}, "sum_of_those_bonds'_orders": 0.95, "ligand's_intrinsic_charge_e": -0.4}], "angles_degrees": {"N–Pd–N": [63]}, "centre's_charge_e": {"intrinsic": 0.4, "Bader": 0.41}, "centre's_intrinsic_spin_population": 0.69, "dipole_moment_D": 0.84, "highest_filled_level_eV": -5.17, "orbital_gap_eV": 3.54, "zero_point_energy_kJ_per_mol": 341.1, "entropy_at_298_K_J_per_mol_K": 422, "strongest_harmonic_infrared_bands_[cm⁻¹,km/mol]": [[1428, 134], [1590, 394], [2973, 136], [2981, 103], [3030, 91]], "atoms_Å": "Pd 0.000 0.000 0.000; C -1.372 2.986 0.696; N -1.083 1.596 0.887; C -1.910 0.749 1.472; C -3.190 1.147 2.141; N -1.511 -0.509 1.397; C -2.350 -1.607 1.772; H -1.645 3.491 1.631; H -0.481 3.486 0.319; H -2.179 3.165 -0.029; H -3.272 0.674 3.120; H -3.265 2.224 2.265; H -4.042 0.809 1.545; H -2.783 -1.478 2.772; H -1.758 -2.522 1.798; H -3.181 -1.774 1.072"}}, {"species": "Me-amd", "name": "the neutral radical of the N,N'-dimethylacetamidinato ligand", "formula": "C4H9N2", "smiles": "C[N]C(C)=NC", "spin": "doublet", "⟨S²⟩_in_ωB97M-V": 0.786}], "notes_on_the_results": {"doubts": ["ωB97M-V's reaction energy is 38 kJ/mol below CCSD(T)'s 369 (both electronic), so the main value is unsure.", "The DFT code warned of Me-amd in CCSD(T) (reference not lowest), so that method's value is less sure."]}, "run_times": ["search over shapes, conformers and spins, with the learned potential OrbMol-v2, 3 runs (15 to 31 atoms): 58 to 406 s each on 4 vCPUs (AMD EPYC).", "PBE0-D3(BJ) relaxations and vibrations, in the DFT code (31 atoms): 1,000 s on 16 vCPUs (AMD EPYC).", "single points in four functionals, with PBE0's charges and bond orders, in the DFT code (31 atoms): 684 s on 16 vCPUs (AMD EPYC).", "PBE0-D3(BJ) relaxations and vibrations, in the DFT code (16 atoms): 378 s on 8 vCPUs (AMD EPYC).", "single points in four functionals, with PBE0's charges and bond orders, in the DFT code (16 atoms): 329 s on 8 vCPUs (AMD EPYC).", "PBE0-D3(BJ) relaxations and vibrations, in the DFT code (15 atoms): 69 s on 4 vCPUs (AMD EPYC).", "single points in four functionals, with PBE0's charges and bond orders, in the DFT code (15 atoms): 68 s on 4 vCPUs (AMD EPYC).", "PBE0 single points without and with spin–orbit coupling, in the DFT code (31 atoms): 51 s on 16 vCPUs (AMD EPYC).", "CCSD(T) in a triple-zeta basis, and MP2 in a quadruple-zeta one, in the DFT code (31 atoms): 104 s on one H200.", "PBE0 single points without and with spin–orbit coupling, in the DFT code, 2 runs (15 to 16 atoms): 29 to 184 s each on 4 vCPUs (AMD EPYC).", "CCSD(T) in a triple-zeta basis, and MP2 in a quadruple-zeta one, in the DFT code, in which at least one calculation stopped for want of memory (16 atoms): 418 s on 16 vCPUs (AMD EPYC).", "CCSD(T) in a triple-zeta basis, and MP2 in a quadruple-zeta one, in the DFT code (16 atoms): 1,107 s on 32 vCPUs (Intel Xeon).", "CCSD(T) in a triple-zeta basis, and MP2 in a quadruple-zeta one, in the DFT code, 2 runs (15 atoms): 464 to 522 s each on 16 vCPUs (AMD EPYC).", "PBE0-D3(BJ) single points of the two unrelaxed fragments, in the DFT code (16 atoms): 27 s on 8 vCPUs (AMD EPYC)."]}